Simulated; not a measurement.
{"formula": "GeS", "space_group": "R3m", "property": "Bader charges", "method": {"name": "r²SCAN+rVV10, with Bader's analysis of the density", "program": "our DFT code", "known_error": "In our tests on over 100 crystals, our DFT code's and VASP's mean charges of an element differed by 0.01 e in the median, and by about 0.3 e at most, in perchlorates, where our DFT code's match a calculation with all the electrons."}, "notes": ["A Bader charge is not an oxidation state: in a salt it's usually smaller, and in an alloy it also counts how the atoms share the space.", "Our own script averages the atoms' charges, and gives any maximum of the density on a bond between two like atoms of a non-metal or metalloid to those atoms."], "caution": "The crystal's structure or ground state is in some doubt; see the notes after the results.", "structure": {"cell": {"a": 3.743, "c": 10.16}, "sites": [["Ge", "3a", 0, 0, 0], ["S", "3a", 0, 0, 0.4586]], "relaxed_in": "r²SCAN+rVV10", "starting_structure": "a calculated one from the Alexandria database"}, "values": {"mean_charges_e": {"Ge": 0.86, "S": -0.86}, "mean_basin_volumes_Å3": {"Ge": 17.4, "S": 23.7}}, "ground_state": {"method": "r²SCAN+rVV10", "program": "our DFT code", "energy_above_hull_meV_per_atom": 97, "magnetic_order": "none"}, "notes_on_the_results": {"notes": ["The remaining notes are on the crystal's structure and ground state.", "Another structure of this formula, a measured one (COD 2107064) in space group Pnma, lies 77 meV per atom below the crystal.", "In r²SCAN+rVV10, a gap as narrow as this crystal's is often half the real one, or less."]}, "run_times": {"this_property": ["Our DFT code, r²SCAN+rVV10 single point with Bader charges (2 atoms, 1,024 k-points): 8 s on 4 vCPUs (Intel Xeon)."]}}